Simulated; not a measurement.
{"formula": "HfS2", "space_group": "P-3m1", "property": "a dopant's or impurity's charge states, levels and formation energy", "of": {"defect": "Ir on Hf's site"}, "series": ["Guests on Hf's site in HfS2 (P-3m1)", "Ir on Hf's site in different crystals"], "results": {"r²SCAN+rVV10": {"method": {"name": "r²SCAN+rVV10 supercell at one k-point, searched from several starting structures in PBEsol, corrected for its size, and set against HSE06's band edges, with the energies of the states that are stable or nearly so from a larger supercell of 108 atoms at four k-points", "program": "VASP 6.6.1 for the supercells and the alignment of the band edges, and our DFT code for the host's permittivities, gap in HSE06 and competing phases, with our own scripts for the search, the relaxations and the size correction", "known_error": "As it's run here, against 33 measured levels of 4d and 5d metals on a site (21 in Si or Ge), this method was 0.18 eV off on average, or 14% of the gap (35% at worst), and mostly too high, where guessing mid-gap is 26% off. Any that it didn't find in the gap (5) count as at its edge. That passed our mark. The tests of the method as it's run here weren't blind: the calculation, and our rules for which values count, were refined after results on those cases had been seen, though nothing was fitted to them. Localised holes have come out as much as 0.8 eV too deep, which for Zn in Ga₂O₃ was 108% of the measured depth. Formation energies were checked only for 8 interstitial 3d metals in Si, and were 0.43 eV (16%) from measured ones on average, and mostly too low.", "formation_energies": "They are VASP's, all lowered by 0.06 eV, which is our DFT code's difference from it on single points at a charge of −1, each with its own elements. That is because VASP's PAW files here are lighter."}, "values": {"host_band_gap_in_HSE06_eV": 1.85, "stable_charges": [0, -1], "further_charges_may_be_stable": true, "transition_levels": [{"charges": "0/-1", "rests_on": "the carrier's orbital in the distorted cell without it, which avoids self-interaction", "above_valence_band_eV": 0.37, "below_conduction_band_eV": 1.49, "kind": "hole localised at the defect"}], "formation_energy_with_fermi_level_at_valence_band_top_eV": {"+1": 1.74, "0": 1.6, "-1": 1.96}, "formation_energy_with_fermi_level_in_mid_gap_eV": 1.04, "growth_for_these_energies": {"favours_the_defect": "most", "chemical_potentials_from_elements_at_0_K_eV": {"Ir": -0.39, "Hf": -4.21}, "in_equilibrium_with": ["solid IrS₂ from the Materials Project"]}, "unpaired_electrons": {"0": 1, "-1": 0}}, "bader_charges": {"method": "Bader's partition of r²SCAN+rVV10's density in our DFT code, on VASP's structures and spins, in units of e. They are usually much smaller than formal charges.", "by_the_cell's_charge": {"−1": {"guest": 0.59, "atom_that_it_replaces": 2.25, "nearest_neighbours": [{"element": "S", "count": 6, "mean_charge": -0.93, "in_the_perfect_crystal": -1.12}]}}}, "second_code": {"method": "Our DFT code repeated the stable states in r²SCAN+rVV10 as single points on VASP's structures and spins, with its own PAW files and its own energies of the elements. It then searched each for a lower electronic state, with the spin free and the atoms held. The structures, the band edges, any change in a larger supercell and any hydrogen-like estimate are taken from the first calculation, so those aren't checked. For a localised carrier only the closed shell at its structure was repeated, since its energy is taken from that.", "levels_above_valence_band": {"(0/−1)": {"VASP_eV": 0.37, "dft_eV": 0.35, "difference_as_percent_of_the_gap": -1.0}}, "formation_energy_from_the_elements_in_mid_gap": {"VASP_eV": 4.92, "dft_eV": 4.86, "difference_as_percent": -1.2}, "search_by_charge": {"−1": "It found no state more than 0.05 eV lower."}}}, "HSE06": {"method": {"name": "HSE06 supercell at one k-point, with the atoms relaxed from where r²SCAN+rVV10 left them after a search in PBEsol, and corrected for its size, with r²SCAN+rVV10's changes of energy in a larger supercell of 108 atoms at four k-points", "program": "Our DFT code, after the semilocal runs in VASP 6.6.1, with our own scripts for the search, the relaxations and the size correction", "known_error": "As it's run here, against 33 measured levels of 4d and 5d metals on a site (21 in Si or Ge), this method was 0.12 eV off on average, or 10% of the gap (32% at worst), and mostly too high, where guessing mid-gap is 26% off. Any that it didn't find in the gap (6) count as at its edge. That passed our mark. The tests of the method as it's run here weren't blind: the calculation, and our rules for which values count, were refined after results on those cases had been seen, though nothing was fitted to them. It usually binds a localised hole less deeply than the study in r²SCAN does."}, "values": {"host_band_gap_eV": 1.86, "stable_charges": [0, -1], "further_charges_may_be_stable": true, "transition_levels": [{"charges": "0/-1", "above_valence_band_eV": 0.18, "below_conduction_band_eV": 1.68}], "capture_of_a_carrier": {"charge_before": 0, "captures": "electron", "zero_phonon_line_eV": 1.68, "relaxation_energy_eV": 0.32, "mean_phonon_energy_meV": 32, "huang_rhys_factor": 10.0, "classical_barrier_to_nonradiative_capture_eV": 1.47, "emission_peak_if_radiative_eV": 1.36, "emission_width_at_300_K_eV": 0.32}}}, "DD-RSH-CAM": {"method": {"name": "DD-RSH-CAM supercell at one k-point, with the atoms relaxed from where r²SCAN+rVV10 left them after a search in PBEsol, and corrected for its size, with r²SCAN+rVV10's changes of energy in a larger supercell of 108 atoms at four k-points", "program": "Our DFT code, after the semilocal runs in VASP 6.6.1, with our own scripts for the search, the relaxations and the size correction", "known_error": "As it's run here, against 31 measured levels of 4d and 5d metals on a site (21 in Si or Ge), this method was 0.17 eV off on average, or 13% of the gap (32% at worst), and mostly too high, where guessing mid-gap is 25% off. Any that it didn't find in the gap (6) count as at its edge. That passed our mark. It gave no value for 2 more. The tests of the method as it's run here weren't blind: the calculation, and our rules for which values count, were refined after results on those cases had been seen, though nothing was fitted to them. Localised holes have come out over 1 eV too deep, which for Li in MgO is over 150% of the measured depth."}, "values": {"host_band_gap_eV": 2.07, "stable_charges": [0, -1], "further_charges_may_be_stable": true, "transition_levels": [{"charges": "0/-1", "above_valence_band_eV": 0.26, "below_conduction_band_eV": 1.81}], "capture_of_a_carrier": {"charge_before": 0, "captures": "electron", "zero_phonon_line_eV": 1.81, "relaxation_energy_eV": 0.32, "mean_phonon_energy_meV": 32, "huang_rhys_factor": 10.0, "classical_barrier_to_nonradiative_capture_eV": 1.71, "emission_peak_if_radiative_eV": 1.48, "emission_width_at_300_K_eV": 0.32}}}}, "agreement": "The functionals r²SCAN+rVV10, HSE06 and DD-RSH-CAM agree that this defect can turn negative (an acceptor level), and that it is stable at a charge of 0 and −1. A level counts here however deep it is, and needn't dope the crystal. Further charges may be stable in each. The one level that can be compared is (0/−1): r²SCAN+rVV10, HSE06 and DD-RSH-CAM put it 20%, 10% and 13% of the way up their gaps, and differ by 10% of the gap. These results aren't independent: the hybrids start from r²SCAN+rVV10's structures and spins, or from each other's, and try no other charge, and r²SCAN+rVV10 takes HSE06's band edges.", "formation_energy_from_the_elements_in_mid_gap": {"about": "The guest comes from its element at 0 K, and any atom that it replaces returns to its own, so no compound limits their chemical potentials. The Fermi level is in the middle of HSE06's gap, and each method has its own lowest charge there. The elements have r²SCAN's structures and magnetic orders in each method, but for weak moments and moves worth under 0.05 eV, and any change that r²SCAN found in a larger supercell is added in each. Unless it's noted otherwise, the r²SCAN and rev-vdW-DF2 values are VASP's, shifted by our DFT code's difference from it on single points in r²SCAN. The HSE06 value comes from the same code and supercells as its levels, with no dispersion forces. The rev-vdW-DF2 value comes from single points in VASP on r²SCAN's structures and spins, at each charge within 0.5 eV of the lowest in r²SCAN. HSE06's and rev-vdW-DF2's formation energies haven't been checked against measurements. HSE06's value rests on elemental Hf and Ir, and a hybrid is poorly suited to a metal with partly filled d bands.", "r²SCAN+rVV10": {"program": "VASP, shifted towards our DFT code", "charge": -1, "energy_eV": 4.86}, "HSE06": {"program": "our DFT code", "charge": -1, "energy_eV": 4.45, "by_charge_with_fermi_level_at_valence_band_top_eV": {"0": 5.2, "−1": 5.38}}, "rev-vdW-DF2": {"program": "VASP, shifted towards our DFT code", "charge": -1, "energy_eV": 4.45}, "agreement": {"on_the_sign": "they agree", "spread_eV": 0.41, "spread_as_percent_of_the_mean_size": 9}}, "explaining_quantities": {"about": "These are for the first supercell, and the charges that came out stable, except those whose energy is only an estimate. Each functional relaxes from the last one's structure, and stops once it's predicted to gain under 8 meV more (16 in r²SCAN, after its first step), so distances may be a few hundredths of an Å off its own minimum, or still the last one's. One k-point can split bonds that should be equal, by as much as 6% for a soft centre in a narrow gap, and so a splitting of that size doesn't show a real distortion. A guest's move off its site may be false too. Orbitals are Kohn–Sham ones at the supercell's one k-point, which misses the band edges, and count from that functional's own valence-band top with no correction for the cell's charge, so they aren't transition levels. The nearest atoms needn't all be bonded.", "host_band_edges_on_r²SCAN+rVV10's_structure_with_the_mean_potentials_aligned": {"r²SCAN+rVV10": {"valence_band_top_eV": 0.0, "conduction_band_bottom_eV": 1.35}, "HSE06": {"valence_band_top_eV": -0.3, "conduction_band_bottom_eV": 1.55}}, "host_static_permittivity_in_r²SCAN_principal_values": [5.4, 35.5, 35.5], "r²SCAN+rVV10": {"moments_and_shares": "within VASP's atomic spheres", "nearest_atoms_of_the_replaced_atom_Å": {"S": [2.54, 2.54, 2.54, 2.54, 2.54, 2.54]}, "by_charge": {"0": {"nearest_atoms_Å": {"S": [2.41, 2.42, 2.43, 2.43, 2.46, 2.46]}, "guest_off_its_site_Å": 0.02, "largest_move_of_a_host_atom_Å": 0.14, "percent_of_the_trapped_carrier_on_the_guest": 57}, "-1": {"nearest_atoms_Å": {"S": [2.45, 2.45, 2.45, 2.45, 2.45, 2.45]}, "guest_off_its_site_Å": 0.03, "largest_move_of_a_host_atom_Å": 0.11, "the_cell's_moment_μB": 0, "highest_filled_orbital": {"eV": 0.31, "percent_on_the_guest": 54}, "lowest_empty_orbital": {"eV": 1.49, "percent_on_the_guest": 0}}}}, "HSE06": {"moments_and_shares": "Hirshfeld's and Voronoi's, in our DFT code", "nearest_atoms_of_the_replaced_atom_Å": {"S": [2.54, 2.54, 2.54, 2.54, 2.54, 2.54]}, "by_charge": {"0": {"nearest_atoms_Å": {"S": [2.4, 2.4, 2.4, 2.4, 2.44, 2.44]}, "guest_off_its_site_Å": 0.0, "largest_move_of_a_host_atom_Å": 0.15, "the_cell's_moment_μB": 1, "moment_on_the_guest_μB": 0.58, "highest_filled_orbital": {"eV": -0.18, "percent_on_the_guest": 2}, "lowest_empty_orbital": {"eV": 0.69, "percent_on_the_guest": 48}}, "-1": {"nearest_atoms_Å": {"S": [2.43, 2.43, 2.43, 2.43, 2.44, 2.44]}, "guest_off_its_site_Å": 0.02, "largest_move_of_a_host_atom_Å": 0.13, "the_cell's_moment_μB": 0, "highest_filled_orbital": {"eV": 0.16, "percent_on_the_guest": 34}, "lowest_empty_orbital": {"eV": 2.01, "percent_on_the_guest": 0}}}}, "DD-RSH-CAM": {"moments_and_shares": "Hirshfeld's and Voronoi's, in our DFT code", "nearest_atoms_of_the_replaced_atom_Å": {"S": [2.54, 2.54, 2.54, 2.54, 2.54, 2.54]}, "by_charge": {"0": {"nearest_atoms_Å": {"S": [2.4, 2.4, 2.4, 2.4, 2.44, 2.44]}, "guest_off_its_site_Å": 0.0, "largest_move_of_a_host_atom_Å": 0.15, "the_cell's_moment_μB": 1, "moment_on_the_guest_μB": 0.63, "highest_filled_orbital": {"eV": -0.19, "percent_on_the_guest": 1}, "lowest_empty_orbital": {"eV": 1.02, "percent_on_the_guest": 49}}, "-1": {"nearest_atoms_Å": {"S": [2.43, 2.43, 2.43, 2.43, 2.43, 2.44]}, "guest_off_its_site_Å": 0.02, "largest_move_of_a_host_atom_Å": 0.13, "the_cell's_moment_μB": 0, "highest_filled_orbital": {"eV": 0.06, "percent_on_the_guest": 23}, "lowest_empty_orbital": {"eV": 2.22, "percent_on_the_guest": 0}}}}}, "structure": {"host": {"relaxed_in": "r²SCAN+rVV10", "relaxed_by": "our DFT code", "cell": {"a": 3.63, "c": 5.88}, "sites": [["Hf", "1a", 0, 0, 0], ["S", "2d", "1/3", "2/3", 0.2446]], "starting_structure": "a calculated one from the Materials Project"}, "defect_in_r²SCAN+rVV10": {"supercell_vectors_Å": [[10.891, 0.0, 0.0], [5.446, 9.432, 0.0], [0.0, 0.0, 11.76]], "the_16_nearest_atoms_from_the_guest_by_charge_Å": {"0": [["S", 1.71, -1.0, 1.37], ["S", 0.0, 1.98, 1.39], ["S", -1.72, 0.99, -1.4], ["S", 0.01, -1.99, -1.4], ["S", -1.72, -1.01, 1.43], ["S", 1.73, 0.99, -1.44], ["Hf", -3.57, -0.02, 0.04], ["Hf", 1.8, 3.09, -0.05], ["Hf", -1.8, 3.11, 0.0], ["Hf", 3.59, -0.01, -0.05], ["Hf", -1.79, -3.12, 0.03], ["Hf", 1.81, -3.15, -0.02], ["S", 3.61, 2.07, 1.41], ["S", -3.61, -2.09, -1.42], ["S", -3.62, 2.1, 1.43], ["S", -0.01, 4.19, -1.44]], "-1": [["S", -1.72, -1.02, 1.43], ["S", 1.73, -1.04, 1.4], ["S", -1.73, 0.99, -1.43], ["S", 0.03, -2.02, -1.4], ["S", 0.0, 2.0, 1.43], ["S", 1.74, 0.98, -1.43], ["Hf", -3.53, -0.03, 0.0], ["Hf", 1.78, 3.05, 0.0], ["Hf", -1.77, 3.07, 0.0], ["Hf", 3.56, -0.05, 0.0], ["Hf", -1.75, -3.12, 0.0], ["Hf", 1.82, -3.15, 0.0], ["S", 0.01, 4.16, -1.43], ["S", -3.62, 2.07, 1.42], ["S", 3.63, 2.05, 1.42], ["S", -3.61, -2.12, -1.43]]}}}, "notes": {"on all the methods": ["Charges from +1 to −3 were calculated, in a supercell of 54 atoms whose images lie 10.9 Å apart. There, at one mean-value k-point, away from Γ, VASP relaxed 40 defect structures with PBEsol, and then, with r²SCAN+rVV10, the best at each charge that the defect held. A relaxation stops, often at its first step in the second functional, once it is predicted to gain under 4 meV more in the first or 8 meV in the second (16 after its first step), and that gain is counted. One that runs out of steps may have up to 50 meV left. The size correction (after Kumagai and Oba) uses a static permittivity of 5 to 36 by axis. Of the structures in PBEsol, 20 began from random distortions, at charges of +1, 0 and −1. Where PBEsol left other forms near the best there, the lowest few were relaxed in r²SCAN+rVV10 too. That stage found no clearly lower state that is counted.", "Only the nearest neighbours are listed, so longer bonds may be left out.", "Every value leaves out spin–orbit coupling, which in r²SCAN+rVV10 hardly changes the host's gap. It is strong in the 5d shell of Ir, so any level or spin that involves that shell is less sure.", "The host was relaxed with its symmetry kept. On a coarser k-mesh that both codes took, VASP's gap with the supercell's PAW files differs from our DFT code's in HSE06 by −0.019 eV (−1.0%), and in DD-RSH-CAM by −0.070 eV (−3.4%). The conduction-band bottom is set by our DFT code's gap, so depths below it from VASP's cells would change by as much against VASP's own.", "DD-RSH-CAM's share of exact exchange comes from the electronic permittivity in r²SCAN, and wasn't made self-consistent. Fitted to the screening in the random-phase approximation on r²SCAN's bands, its inverse range is 1.31 Å⁻¹.", "The search can still miss a lower structure. In 91 settled defects of a random sample, twelve further random starting structures at each charge that they held lowered the least energy at some Fermi level by over 0.1 eV in 11, in r²SCAN's first supercell. The median of those falls was 0.4 eV (17% of the gap), and the largest 1.9 eV. Counting unstable charges too, 27 of 424 states fell by over 0.1 eV. This record's values include no such further random structures.", "To scale any error here, 0.1 eV is 5.4% of this crystal's gap in HSE06. The tests and other runs of ours that the methods' notes cite mostly used earlier builds of the programs."], "on r²SCAN+rVV10": ["Aligned by the mean electrostatic potential, HSE06's valence-band top lies 0.30 eV below r²SCAN+rVV10's, and its conduction-band bottom 0.20 eV above r²SCAN+rVV10's, whose gap is 1.35 eV with the supercell's settings. Unless it is said below, a deep level stays put while those edges move, so its depth changes by that edge's shift.", "With r²SCAN+rVV10, VASP also relaxed the states that are stable or nearly so in a larger supercell, of 108 atoms whose images lie 13.9 Å apart, and corrected them likewise. That changed their energies by +0.11 eV at +1, +0.09 eV at 0, +0.15 eV at 0 with the hole trapped, +0.15 eV at 0 with the hole trapped in another way and −0.08 eV at −1. In that cell they and the perfect crystal were last relaxed with four k-points in place of one, which by itself changed their energies by up to 0.01 eV, except that a state with a trapped or a widely spread carrier kept one, and takes that change from a state without it. The results include those changes, while the structures and the relaxation that follows a capture are the first cell's. Any other charge takes the change of the nearest one that was repeated without a trapped carrier. Counting from the valence-band top, the first cell alone gave (0/−1) at 0.59 eV. A still larger cell might move (0/−1) by up to as much again, either way.", "At the level (0/−1) the hole is localised on a single Ir (one with 6 S neighbours). Its energy is taken from the orbital that it empties, in the distorted cell with that orbital filled, since r²SCAN would spread it out, and moves with the valence-band top from r²SCAN to HSE06. It isn't known whether the defect can turn positive, since no starting structure put a second hole into the first one's distortion.", "At a charge of −1, it has 6 S at 2.45 Å, where Hf had 6 S at 2.54 Å. At a charge of 0 the defect has the localised hole. 57% of its orbital is on one Ir. The Ir's 6 bonds to S, of 2.45 Å, change by between −0.04 and +0.01 Å.", "The following capture's numbers are only for information, and aren't settled, since the carrier is loosely trapped, and in an earlier test in GaN such a one's emission came out 0.8 eV too low, or 23% of its gap. At a charge of 0 the defect can capture an electron from the conduction-band bottom, which frees 1.49 eV. The atoms then move, by 1.8 amu^½ Å in mass-weighted distance, and give 0.29 eV to phonons, so the emission peaks at 1.20 eV. Of that relaxation, 0.19 eV is the correction for the cell's size, mostly for the ions' polarisation beyond it. The motion and its forces are only those within the cell. By the forces that set off that motion, the phonons' mean energy is 29 meV, and so the Huang–Rhys factor is 9.7. That makes the band 0.22 eV wide at half its height in the cold, and 0.30 eV at 300 K. The two states' parabolas cross 1.3 eV up, which is the classical barrier to capture without light. Any error in HSE06's gap passes into these energies.", "Where Ir has a partly filled d or f shell, its levels are less sure, since r²SCAN misplaces such a shell.", "At a charge of +1, where it isn't stable, the last carriers may be the band's own, which only so small a cell holds near the defect. In GaN, two holes that spread as far over their neighbours as this one still came out about 0.2 eV too deep, or 6% of its gap, in the larger supercell.", "The chemical potentials rest on energies at 0 K in r²SCAN+rVV10, by our DFT code, of the elements, the host and any competing phases, each relaxed within its symmetry and searched for lower magnetic states in small cells. Those phases were picked from lists of known and predicted crystals by earlier calculations and learned potentials' estimates, so one may have been missed. Unmeasured cells that seem to be only the host with a little of the guest weren't counted.", "The formation energy depends only on the difference between the two chemical potentials, and other pairs may give the same."], "on HSE06": ["Our DFT code then relaxed the perfect cell and five of the defect's structures in HSE06, on the same lattice but without dispersion forces. The perfect cell's atoms moved by up to 0.01 Å, which gained 0.01 eV, and the defect's structures were given the same moves beforehand. The valence-band top and the gap of 1.86 eV are HSE06's by our DFT code for the crystal's own cell, whose atoms were relaxed likewise, but on a k-mesh and with its symmetry kept. That widened the gap by 0.01 eV.", "At each structure's end our DFT code searched for a lower electronic state, with the net spin free. The atoms were held in that search, so it can miss a state that is lower only once they have moved. For the states that count it found none more than 0.03 eV lower.", "With r²SCAN+rVV10, VASP also relaxed the states that are stable or nearly so in a larger supercell, of 108 atoms whose images lie 13.9 Å apart, and corrected them likewise. That changed their energies by +0.11 eV at +1, +0.15 eV at 0 and −0.08 eV at −1. In that cell they and the perfect crystal were last relaxed with four k-points in place of one, which by itself changed their energies by up to 0.01 eV, except that a state with a trapped or a widely spread carrier kept one, and takes that change from a state without it. HSE06 wasn't run in that cell, and its energies at those charges are given the same changes. A still larger cell might move a level by up to as much again, either way. Any other charge takes the change of the nearest one that was repeated without a trapped carrier. Where its own hole is spread and not trapped, that state takes the change of the one without it.", "As the Fermi level rises through the gap, the defect's charge goes from 0 to −1. (0/−1) lies 0.18 eV above the valence-band top and 1.68 eV below the conduction-band bottom. No positive state was found to be stable in the gap (but no starting structure put a second hole into the first one's distortion).", "Counting from the valence-band top, the study from r²SCAN+rVV10's energies, in HSE06's gap of 1.85 eV on r²SCAN's structure, has (0/−1) at 0.37 eV. That study's energy at a charge of 0 isn't plain r²SCAN's, whose self-interaction tends to spread a carrier. The trapped hole's energy is taken from its orbital, as calculated in the same structure without that carrier.", "At a charge of −1, it has 6 S at 2.43 Å, where Hf had 6 S at 2.55 Å. At a charge of 0, with one unpaired electron and 57% of the atoms' spin on one Ir, it has 6 S at 2.40 to 2.44 Å, where Hf had 6 S at 2.55 Å.", "At a charge of +1 it can rearrange, but the best such structure that was found misses being stable by 0.18 eV where it comes nearest: it has 6 S at 2.36 to 2.46 Å, where Hf had 6 S at 2.55 Å, and lies 0.5 Å off the site, and 2 S atoms have moved 0.7 Å towards the defect's site, and two S have formed a bond of 2.19 Å.", "The defect's own relaxation in HSE06 gained 0.05 eV at +1, 0.04 eV at 0 and 0.04 eV at −1. With self-interaction taken out, the study in r²SCAN traps a hole 0.37 eV from the valence-band top, at a charge of 0. Methods can differ by half an eV or more on such a carrier, even on one structure.", "At a charge of 0 the defect can capture an electron from the conduction-band bottom, which frees 1.68 eV. The atoms then move, by 1.9 amu^½ Å in mass-weighted distance, and give 0.32 eV to phonons, so the emission peaks at 1.36 eV. Of that relaxation, 0.19 eV is the correction for the cell's size, mostly for the ions' polarisation beyond it. The motion and its forces are only those within the cell. By the forces that set off that motion, the phonons' mean energy is 32 meV, and so the Huang–Rhys factor is 10. That makes the band 0.23 eV wide at half its height in the cold, and 0.32 eV at 300 K. The two states' parabolas cross 1.5 eV up, which is the classical barrier to capture without light. Any error in HSE06's gap passes into these energies. Stiff modes rule the phonons' mean energy, so the Huang–Rhys factor is a lower bound. This isn't the light of a transition within Ir's own d or f shells, which wasn't calculated. This hybrid's light, as it's calculated here, wasn't checked against measurement. This capture's relaxation rests on one k-point in the first supercell, and has no usable check on more. ", "Where Ir has a partly filled d or f shell, its levels are less sure, since its starting structures and spins come from semilocal functionals, and a hybrid too can misplace such a shell.", "These further numbers aren't settled. Another state at a charge of +1 isn't counted, since some of the charge is in a band. If it is counted, then by HSE06's own states, at +1, 0 and −1, (+1/0) lies 0.02 eV above the valence-band top. The energy of so spread a hole depends on the cell. At its one k-point, the perfect crystal's highest filled level lies 0.20 eV below the valence-band top, and the hole gains up to 0.11 eV by exchange with itself."], "on DD-RSH-CAM": ["Our DFT code then relaxed the perfect cell and five of the defect's structures in DD-RSH-CAM, on the same lattice but without dispersion forces. The perfect cell's atoms moved by up to 0.01 Å, which gained 0.02 eV, and the defect's structures were given the same moves beforehand. The valence-band top and the gap of 2.07 eV are DD-RSH-CAM's by our DFT code for the crystal's own cell, whose atoms were relaxed likewise, but on a k-mesh and with its symmetry kept. That hardly changed the gap. DD-RSH-CAM's share of exact exchange falls from 100% at short range to 13% at long range, which is the inverse of the crystal's electronic permittivity, and is half way between at 0.4 Å. Where a band edge is made of d levels whose shell isn't full, DD-RSH-CAM's gap can be far too wide: by 1 to 3 eV in the monoxides from MnO to NiO (Liu et al., 2020, J. Phys.: Condens. Matter 32, 015502). In our tests it is 0.7 eV too wide in TiO₂, whose shell is empty, and in LiCoO₂, whose cobalt has no moment, it is 6.5 eV where HSE06 gives 4.2.", "At each structure's end our DFT code searched for a lower electronic state, with the net spin free. The atoms were held in that search, so it can miss a state that is lower only once they have moved. For the states that count it found none more than 0.03 eV lower.", "With r²SCAN+rVV10, VASP also relaxed the states that are stable or nearly so in a larger supercell, of 108 atoms whose images lie 13.9 Å apart, and corrected them likewise. That changed their energies by +0.11 eV at +1, +0.15 eV at 0 and −0.08 eV at −1. In that cell they and the perfect crystal were last relaxed with four k-points in place of one, which by itself changed their energies by up to 0.01 eV, except that a state with a trapped or a widely spread carrier kept one, and takes that change from a state without it. DD-RSH-CAM wasn't run in that cell, and its energies at those charges are given the same changes. A still larger cell might move a level by up to as much again, either way. Any other charge takes the change of the nearest one that was repeated without a trapped carrier. Where its own hole is spread and not trapped, that state takes the change of the one without it.", "As the Fermi level rises through the gap, the defect's charge goes from 0 to −1. (0/−1) lies 0.26 eV above the valence-band top and 1.81 eV below the conduction-band bottom. No positive state was found to be stable in the gap (but no starting structure put a second hole into the first one's distortion).", "Counting from the valence-band top, the study from r²SCAN+rVV10's energies, in HSE06's gap of 1.9 eV, has (0/−1) at 0.37 eV. That puts (0/−1) 1.49 eV below HSE06's conduction-band bottom. That study's energy at a charge of 0 isn't plain r²SCAN's, whose self-interaction tends to spread a carrier. The trapped hole's energy is taken from its orbital, as calculated in the same structure without that carrier.", "At a charge of −1, it has 6 S at 2.43 Å, where Hf had 6 S at 2.55 Å. At a charge of 0, with one unpaired electron and 60% of the atoms' spin on one Ir, it has 6 S at 2.40 to 2.44 Å, where Hf had 6 S at 2.55 Å.", "At a charge of +1 it can rearrange, but the best such structure that was found misses being stable by 0.03 eV where it comes nearest: it has 6 S at 2.36 to 2.46 Å, where Hf had 6 S at 2.55 Å, and lies 0.5 Å off the site, and 2 S atoms have moved 0.7 Å towards the defect's site, and two S have formed a bond of 2.19 Å.", "The defect's own relaxation in DD-RSH-CAM gained 0.05 eV at +1, 0.04 eV at 0 and 0.03 eV at −1. With self-interaction taken out, the study in r²SCAN traps a hole 0.37 eV from the valence-band top, at a charge of 0. Methods can differ by half an eV or more on such a carrier, even on one structure.", "At a charge of 0 the defect can capture an electron from the conduction-band bottom, which frees 1.81 eV. The atoms then move, by 1.8 amu^½ Å in mass-weighted distance, and give 0.32 eV to phonons, so the emission peaks at 1.48 eV. Of that relaxation, 0.19 eV is the correction for the cell's size, mostly for the ions' polarisation beyond it. The motion and its forces are only those within the cell. By the forces that set off that motion, the phonons' mean energy is 32 meV, and so the Huang–Rhys factor is 10.0. That makes the band 0.24 eV wide at half its height in the cold, and 0.32 eV at 300 K. The two states' parabolas cross 1.7 eV up, which is the classical barrier to capture without light. Any error in DD-RSH-CAM's gap passes into these energies. Stiff modes rule the phonons' mean energy, so the Huang–Rhys factor is a lower bound. This isn't the light of a transition within Ir's own d or f shells, which wasn't calculated. This hybrid's light, as it's calculated here, wasn't checked against measurement. This capture's relaxation rests on one k-point in the first supercell, and has no usable check on more. ", "Where Ir has a partly filled d or f shell, its levels are less sure, since its starting structures and spins come from semilocal functionals, and a hybrid too can misplace such a shell.", "These further numbers aren't settled. Another state at a charge of +1 isn't counted, since some of the charge is in a band. If it is counted, then by DD-RSH-CAM's own states, at +1, 0 and −1, (+1/0) lies 0.15 eV above the valence-band top. The energy of so spread a hole depends on the cell. At its one k-point, the perfect crystal's highest filled level lies 0.21 eV below the valence-band top, and the hole gains up to 0.23 eV by exchange with itself."]}, "run_times": ["HSE06 single point, with a search for lower states, in our DFT code, 2 runs (54 atoms): 465 to 489 s each on 8 vCPUs (Intel Xeon).", "HSE06 relaxation, with a search for lower states, in our DFT code, 6 runs (54 atoms): 226 to 2,051 s each on 8 vCPUs (AMD EPYC, Intel Xeon).", "HSE06 band edges of the host in our DFT code, 2 runs (3 atoms): 10 to 19 s each on 16 vCPUs (AMD EPYC, Intel Xeon).", "HSE06 relaxation of the host's own cell in our DFT code (3 atoms): 13 s on 8 vCPUs (Intel Xeon).", "DD-RSH-CAM single point, with a search for lower states, in our DFT code, 2 runs (54 atoms): 266 to 1,431 s each on 8 vCPUs (Intel Xeon).", "DD-RSH-CAM relaxation, with a search for lower states, in our DFT code, 6 runs (54 atoms): 456 to 2,342 s each on 8 vCPUs (AMD EPYC, Intel Xeon).", "DD-RSH-CAM band edges of the host in our DFT code, 2 runs (3 atoms): 7 to 24 s each on 16 vCPUs (AMD EPYC, Intel Xeon).", "DD-RSH-CAM relaxation of the host's own cell in our DFT code (3 atoms): 11 s on 8 vCPUs (AMD EPYC).", "HSE06 single point of a reference in our DFT code, 2 runs (1 to 2 atoms): 16 to 46 s each on 8 vCPUs (AMD EPYC, Intel Xeon).", "r²SCAN+rVV10 single point, with a search for lower states, in our DFT code, 3 runs (54 atoms): 70 to 159 s each on 8 vCPUs (AMD EPYC, Intel Xeon).", "r²SCAN+rVV10 single point of a reference in our DFT code, 2 runs (1 to 2 atoms): 10 to 11 s each on 8 vCPUs (Intel Xeon)."]}